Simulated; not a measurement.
{"formula": "Ti3V2O9", "space_group": "C2/c", "property": "band gap", "method": {"name": "HSE06, without phonons or spin–orbit coupling", "program": "dft", "known_error": "In our tests on seven magnetic oxides of Ti or V, HSE06's gap was 0.9 to 2.2 eV wider than the measured one."}, "notes": ["HSE06 can hold up moments and open a false gap in a compound that is really a metal, as many with one d electron or a mixed valence are.", "Coordinates of k are in the reciprocal axes of the conventional cell.", "The remaining notes are on the crystal's structure and ground state.", "r²SCAN+U can choose the wrong magnetic order, or give one to a crystal that really has none."], "structure": {"cell": {"a": 16.96, "b": 5.032, "c": 7.075, "beta": 105.66}, "sites": [["Ti", "4a", 0, 0, 0], ["Ti", "8f", 0.2156, 0.0027, 0.076], ["V", "8f", 0.0749, 0.5004, 0.3953], ["O", "4e", 0, 0.8206, 0.25], ["O", "8f", 0.0442, 0.3402, 0.1261], ["O", "8f", 0.1082, 0.1436, 0.521], ["O", "8f", 0.1767, 0.33, 0.9332], ["O", "8f", 0.2263, 0.1734, 0.3209]], "relaxed_in": "r²SCAN+U (U = 1.4 eV on Ti and 1 eV on V)", "starting_structure": "a calculated one from the Open Quantum Materials Database"}, "values": {"band_gap_eV": 2.32, "gap_type": "direct", "valence_top_at": "zone-boundary point k = (0.5, 0.5, 0)", "conduction_bottom_at": "zone-boundary point k = (0.5, 0.5, 0)", "least_direct_gap_eV": 2.32, "sizes_of_the_largest_moments_within_atomic_spheres_μB": {"V": 1.44}}, "ground_state": {"method": "r²SCAN+U", "program": "dft", "energy_above_hull_meV_per_atom": 14, "band_gap_eV": 1.17, "magnetic_order": "antiferromagnetic"}, "notes_on_the_results": {"notes": ["The valence bands are as high at a point near k = (1, 0.4, 0), to within 0.01 eV."]}, "run_times": {"this_property": ["HSE06 single point with band energies (28 atoms, 36 k-points, bands at 3 k-points, spin-polarised): 2.8 min on 16 vCPUs (AMD EPYC)."]}}